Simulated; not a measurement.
{"formula": "Ag4Sn2Se5", "space_group": "R-3m", "property": "relaxed structure and formation energy", "method": {"name": "r²SCAN+rVV10", "program": "dft"}, "notes": ["A learned potential took the relaxation's first steps, and DFT finished it. No distortion of lower symmetry was looked for, except any that an order of spins or orbitals brings, so the crystal may be unstable against one.", "The values with spin–orbit coupling rest on a further run, with no atom moved. All the others leave it out.", "The hull is built from a list of measured and predicted phases of these elements, in the same method. Most of those were relaxed by a learned potential and then loosely by DFT, which in a few left the potential's cell as it was.", "In our tests the cohesive energies of 22 transition metals missed by 0.4 eV per atom on average, and a compound carries its elements' errors in proportion.", "The states at the Fermi level are averaged over about 0.1 eV.", "A label such as Ag1 counts that element's sites, in the structure's order.", "The formation energy is relative to fcc Ag, grey Sn and trigonal Se.", "Our list of phases has no other structure of this formula, so none was compared."], "values": {"formation_energy_eV_per_atom": -0.157, "energy_above_hull_meV_per_atom": 137, "cohesive_energy_eV_per_atom": 3.17, "band_gap_eV": 0.0, "states_at_fermi_level_per_eV_per_atom": 0.49, "unenhanced_sommerfeld_coefficient_mJ_per_K2_per_mol_of_atoms": 1.16, "density_g_per_cm3": 6.47, "volume_Å3_per_atom": 24.8, "magnetic_order": "none", "formation_energy_with_spin_orbit_eV_per_atom": -0.151, "band_gap_with_spin_orbit_eV": 0.0, "states_at_fermi_level_with_spin_orbit_per_eV_per_atom": 0.49, "dimensions_of_bonding": 3, "is_polar": false, "nearest_neighbours_Å": {"Ag–Se": 2.53, "Sn–Se": 2.92}, "neighbours": {"Ag1": "4 Se (1 at 2.53 and 3 at 2.72 Å) [AgSe₄ tetrahedron, angles 100 to 118°]", "Ag2": "4 Se (3 at 2.56 and 1 at 2.84 Å) and 3 Ag at 3.09 Å [AgSe₄ tetrahedron, uneven bonds]", "Sn": "6 Se (3 at 2.92 and 3 at 2.98 Å) [SnSe₆ octahedron]", "Se1": "6 Sn at 2.98 Å", "Se2": "5 Ag (1 at 2.53, 3 at 2.56 and 1 at 2.84 Å)", "Se3": "3 Ag at 2.72 Å and 3 Sn at 2.92 Å"}, "shortest_distances_of_other_pairs_Å": {"Ag–Sn": 3.79}, "lowest_mixture_of_other_formulas": [{"formula": "AgSnSe2", "space_group": "R-3m", "share_of_atoms": 0.727, "formation_energy_eV_per_atom": -0.357, "structure_is_from": "the Materials Project"}, {"formula": "Ag2Se", "space_group": "P2_12_12_1", "share_of_atoms": 0.273, "formation_energy_eV_per_atom": -0.125, "structure_is_from": "the Materials Project"}], "energy_above_that_mixture_meV_per_atom": 137}, "structure": {"cell": {"a": 4.161, "c": 54.595}, "sites": [["Ag", "6c", 0, 0, 0.086], ["Ag", "6c", 0, 0, 0.1845], ["Sn", "6c", 0, 0, 0.3657], ["Se", "3a", 0, 0, 0], ["Se", "6c", 0, 0, 0.1324], ["Se", "6c", 0, 0, 0.2705]], "relaxed_in": "r²SCAN+rVV10", "before_relaxation": {"source": "a calculated one from the Alexandria database", "space_group": "R-3m", "cell": {"a": 4.238, "c": 55.075}, "sites": [["Ag", "6c", 0, 0, 0.0857], ["Ag", "6c", 0, 0, 0.1851], ["Sn", "6c", 0, 0, 0.3657], ["Se", "3a", 0, 0, 0], ["Se", "6c", 0, 0, 0.1326], ["Se", "6c", 0, 0, 0.2703]]}}, "notes_on_the_results": {"notes": ["Through its 4 Se, Ag1 shares edges with 3 Sn, and corners with 10 Ag (Ag–Se–Ag 100 to 180°) and 3 Sn. Through its 4 Se, Ag2 shares edges with 3 Ag, and corners with 10 Ag (Ag–Se–Ag 108 to 180°). Through its 6 Se, Sn shares edges with 3 Ag and 9 Sn, and corners with 3 Ag and 3 Sn (Sn–Se–Sn 180°).", "No lower state came from starting with parallel or opposed spins."], "on_the_method": {"known_error": "On compounds with a large volume per atom in our tests, it missed measured formation enthalpies by 0.06 eV per atom and volumes by 1.7% on average. Its competing phases and elements may have used any of our builds. Put on one zero, their energies agreed within 0.13 meV per atom in nine of ten, but about one magnetic run in fifty ended in another state."}}, "run_times": {"relaxation_and_ground_state": ["The learned potential PET-MAD, first guess at the structure, which DFT may not use (11 atoms): 10 s on 4 vCPUs (Intel Xeon).", "r²SCAN+rVV10 single point, 4 runs (11 atoms): from 10 s (169 k-points, light settings) to 25 s (49 k-points, spin-polarised) on 4 vCPUs, summing to 67 s.", "r²SCAN+rVV10 single point, 8 runs: from 6 s (11 atoms, 361 k-points) to 37 s (22 atoms, 100 k-points, spin-polarised, light settings) on 16 vCPUs, summing to 2.0 min.", "r²SCAN+rVV10 relaxation (11 atoms, 169 k-points, 6 steps): 12 s on 16 vCPUs (Intel Xeon).", "r²SCAN+rVV10 single point with band energies (11 atoms, 196 k-points, bands at 111 k-points): 8 s on 16 vCPUs (AMD EPYC).", "r²SCAN+rVV10 single point with density of states (11 atoms, 100 k-points, 800-point k-mesh for the density of states): 7 s on 16 vCPUs (AMD EPYC).", "r²SCAN+rVV10+SOC single point with density of states (11 atoms, 100 k-points, 800-point k-mesh for the density of states): 28 s on 16 vCPUs (AMD EPYC).", "Together these used 52 vCPU-minutes."]}}